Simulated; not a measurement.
{"material": "amorphous Ga₀.₆Nb₀.₄O₁.₉ on GaN", "family": "amorphous insulators on GaN and silicon carbide", "design": {"channel": "GaN", "host": "Ga", "guest": "Nb", "share": 0.4, "nitrogen": 0}, "what": "one periodic stack of amorphous Ga₀.₆Nb₀.₄O₁.₉ and GaN(0001), with two interfaces", "formula": "Ga144Nb16H18N120O85", "method": "Quenched from the melt with the learned potential PET-MAD, and partly relaxed in r²SCAN with the channel's inner planes held. The barriers use this stack's line-up, HSE06 edges for the channel, and dielectric-dependent PBE0 edges for the vibrating glass. The channel is two mirrored halves, whose backs are capped with hydrogen and face each other across a gap.", "check_against_measurements": {"summary": "Barriers for holes were compared with 18 photoemission values from three groups, mostly of simple oxides on GaN. A change of insulator within one group's values was 0.63 eV off, against 1.03 eV for predicting no change, but among the metal oxides alone it was hardly better than predicting no change. Barriers for electrons failed the same check (1.6 eV off, no better than no change), and oxynitrides, the interface's own dipole and the other properties are unchecked.", "properties": {"barrier for holes": {"bar": "missed, with an error in a change of 0.63 eV, where 0.5 was allowed and predicting no change gives 1.03", "least_change_taken_as_resolved": "0.65 eV"}}, "failed": {"barrier for electrons": "an error in a change of 1.63 eV, against a bar of 0.50 and 1.60 for predicting no change"}}, "known_limit": "Against 12 measured cases on GaN and SiC, ten of this method's conduction edges were within about 0.8 eV, as often high as low. MgO's was about 3 eV too low, and that of an oxide of Al and Ti 1.5 eV too high. So a change in the barrier for electrons between insulators was no better than predicting none.", "caveats": ["By our own rule, a cell is partly crystallised if its cations' strongest Bragg peak is over half a perfect crystal's. Glassy ones have 0.15 to 0.4 of it, and some lie between.", "The hybrid's gaps of these glasses can miss those of real films by about 2 eV either way. Silica's is 9.9 eV against a measured 8.9 (Afanas'ev and Stesmans, 2000), and MgO's barriers on GaN are 2.3 eV for holes and 0.1 for electrons, against a measured 1.2 and 2.8 (Supardan and colleagues, 2019)."], "against_photoemission": "This very pair wasn't compared. In the check's Ga₂O₃ on GaN, the insulator's conduction edge over the channel's valence edge is 0.38 eV below one group's measured value, and the barrier for holes is within 0.1 eV of one group's measured value. This design may miss by another amount.", "quench_ps": 14.1, "partly_crystallised": false, "strongest_bragg_peak_of_the_cations": 0.303, "barriers_ev": {"electrons": 1.182, "holes": 1.338}, "r2scan_gap_at_one_k_point_ev": 2.386, "largest_force_left_ev_angstrom": 0.062, "structure_from_learned_potential": {"lattice_angstrom": [[9.567, 5.524, 0.0], [-9.567, 5.524, 0.0], [0.0, 0.0, 49.485]], "sites_fractional": [["Ga", 0.0019, 0.5025, 0.5655], ["Ga", 0.1697, 0.8341, 0.5672], ["Ga", 0.0002, 0.9984, 0.5672], ["Ga", 0.1673, 0.3344, 0.5662], ["Ga", 0.335, 0.6658, 0.5669], ["Ga", 0.3317, 0.1651, 0.5651], ["Ga", 0.5004, 0.5022, 0.5657], ["Ga", 0.667, 0.8353, 0.5664], ["Ga", 0.503, 0.0057, 0.5666], ["Ga", 0.6669, 0.3351, 0.5669], ["Ga", 0.8342, 0.6674, 0.5682], ["Ga", 0.8381, 0.1686, 0.5699], ["N", 0.1709, 0.6694, 0.5538], ["N", 0.3342, 0.9991, 0.5533], ["N", 0.1647, 0.1654, 0.5537], ["N", 0.3339, 0.5002, 0.5531], ["N", 0.4998, 0.8363, 0.5545], ["N", 0.4991, 0.3333, 0.5538], ["N", 0.6705, 0.6696, 0.5537], ["N", 0.8346, 0.0006, 0.5545], ["N", 0.673, 0.1711, 0.5546], ["N", 0.833, 0.5017, 0.5544], ["N", 0.0006, 0.8318, 0.5546], ["N", 0.0004, 0.3354, 0.5539], ["Ga", 0.1677, 0.6674, 0.5145], ["Ga", 0.3333, 0.9993, 0.5143], ["Ga", 0.166, 0.1664, 0.5144], ["Ga", 0.3332, 0.4999, 0.5142], ["Ga", 0.4998, 0.8337, 0.5148], ["Ga", 0.5001, 0.3334, 0.5144], ["Ga", 0.6679, 0.6674, 0.5146], ["Ga", 0.8337, 0.0006, 0.5151], ["Ga", 0.6685, 0.1675, 0.5151], ["Ga", 0.8331, 0.5005, 0.5147], ["Ga", 0.9998, 0.8329, 0.515], ["Ga", 0.9993, 0.3329, 0.5148], ["N", 0.0, 0.5, 0.5016], ["N", 0.1667, 0.8333, 0.5016], ["N", 0.0, 0.0, 0.5016], ["N", 0.1667, 0.3333, 0.5016], ["N", 0.3333, 0.6667, 0.5016], ["N", 0.3333, 0.1667, 0.5016], ["N", 0.5, 0.5, 0.5016], ["N", 0.6667, 0.8333, 0.5016], ["N", 0.5, 0.0, 0.5016], ["N", 0.6667, 0.3333, 0.5016], ["N", 0.8333, 0.6667, 0.5016], ["N", 0.8333, 0.1667, 0.5016], ["Ga", 0.0, 0.5, 0.462], ["Ga", 0.1667, 0.8333, 0.462], ["Ga", 0.0, 0.0, 0.462], ["Ga", 0.1667, 0.3333, 0.462], ["Ga", 0.3333, 0.6667, 0.462], ["Ga", 0.3333, 0.1667, 0.462], ["Ga", 0.5, 0.5, 0.462], ["Ga", 0.6667, 0.8333, 0.462], ["Ga", 0.5, 0.0, 0.462], ["Ga", 0.6667, 0.3333, 0.462], ["Ga", 0.8333, 0.6667, 0.462], ["Ga", 0.8333, 0.1667, 0.462], ["N", 0.1667, 0.6667, 0.4491], ["N", 0.3333, 1.0, 0.4491], ["N", 0.1667, 0.1667, 0.4491], ["N", 0.3333, 0.5, 0.4491], ["N", 0.5, 0.8333, 0.4491], ["N", 0.5, 0.3333, 0.4491], ["N", 0.6667, 0.6667, 0.4491], ["N", 0.8333, 1.0, 0.4491], ["N", 0.6667, 0.1667, 0.4491], ["N", 0.8333, 0.5, 0.4491], ["N", 0.0, 0.8333, 0.4491], ["N", 1.0, 0.3333, 0.4491], ["Ga", 0.1667, 0.6667, 0.4095], ["Ga", 0.3333, 1.0, 0.4095], ["Ga", 0.1667, 0.1667, 0.4095], ["Ga", 0.3333, 0.5, 0.4095], ["Ga", 0.5, 0.8333, 0.4095], ["Ga", 0.5, 0.3333, 0.4095], ["Ga", 0.6667, 0.6667, 0.4095], ["Ga", 0.8333, 1.0, 0.4095], ["Ga", 0.6667, 0.1667, 0.4095], ["Ga", 0.8333, 0.5, 0.4095], ["Ga", 0.0, 0.8333, 0.4095], ["Ga", 1.0, 0.3333, 0.4095], ["N", 0.0, 0.5, 0.3966], ["N", 0.1667, 0.8333, 0.3966], ["N", 0.0, 0.0, 0.3966], ["N", 0.1667, 0.3333, 0.3966], ["N", 0.3333, 0.6667, 0.3966], ["N", 0.3333, 0.1667, 0.3966], ["N", 0.5, 0.5, 0.3966], ["N", 0.6667, 0.8333, 0.3966], ["N", 0.5, 0.0, 0.3966], ["N", 0.6667, 0.3333, 0.3966], ["N", 0.8333, 0.6667, 0.3966], ["N", 0.8333, 0.1667, 0.3966], ["Ga", 0.0, 0.5, 0.3571], ["Ga", 0.1667, 0.8333, 0.3571], ["Ga", 0.0, 0.0, 0.3571], ["Ga", 0.1667, 0.3333, 0.3571], ["Ga", 0.3333, 0.6667, 0.3571], ["Ga", 0.3333, 0.1667, 0.3571], ["Ga", 0.5, 0.5, 0.3571], ["Ga", 0.6667, 0.8333, 0.3571], ["Ga", 0.5, 0.0, 0.3571], ["Ga", 0.6667, 0.3333, 0.3571], ["Ga", 0.8333, 0.6667, 0.3571], ["Ga", 0.8333, 0.1667, 0.3571], ["N", 0.1667, 0.6667, 0.3441], ["N", 0.3333, 1.0, 0.3441], ["N", 0.1667, 0.1667, 0.3441], ["N", 0.3333, 0.5, 0.3441], ["N", 0.5, 0.8333, 0.3441], ["N", 0.5, 0.3333, 0.3441], ["N", 0.6667, 0.6667, 0.3441], ["N", 0.8333, 1.0, 0.3441], ["N", 0.6667, 0.1667, 0.3441], ["N", 0.8333, 0.5, 0.3441], ["N", 0.0, 0.8333, 0.3441], ["N", 1.0, 0.3333, 0.3441], ["H", 0.3333, 1.0, 0.3235], ["H", 0.1667, 0.1667, 0.3235], ["H", 0.3333, 0.5, 0.3235], ["H", 0.5, 0.8333, 0.3235], ["H", 0.6667, 0.6667, 0.3235], ["H", 0.6667, 0.1667, 0.3235], ["H", 0.8333, 0.5, 0.3235], ["H", 0.0, 0.8333, 0.3235], ["H", 1.0, 0.3333, 0.3235], ["Ga", 0.999, 0.5023, 0.9996], ["Ga", 0.1678, 0.8359, 0.9996], ["Ga", 0.998, 0.0034, 0.9994], ["Ga", 0.168, 0.3344, 0.9986], ["Ga", 0.331, 0.6671, 0.0006], ["Ga", 0.3306, 0.1634, 0.001], ["Ga", 0.4959, 0.4955, 0.0005], ["Ga", 0.6625, 0.8306, 0.999], ["Ga", 0.4949, 0.9958, 0.001], ["Ga", 0.6674, 0.3355, 0.0], ["Ga", 0.8364, 0.6704, 0.0009], ["Ga", 0.8289, 0.1625, 0.0003], ["N", 0.1654, 0.6685, 0.0128], ["N", 0.3315, 0.9986, 0.0136], ["N", 0.1654, 0.1682, 0.0133], ["N", 0.3311, 0.5003, 0.0131], ["N", 0.4982, 0.8313, 0.0139], ["N", 0.4987, 0.3313, 0.0128], ["N", 0.6647, 0.6642, 0.0121], ["N", 0.8294, 0.9959, 0.0129], ["N", 0.6634, 0.1663, 0.0125], ["N", 0.8332, 0.5013, 0.0132], ["N", 0.0036, 0.8396, 0.013], ["N", 0.9981, 0.333, 0.0112], ["Ga", 0.1667, 0.6673, 0.0523], ["Ga", 0.333, 0.9995, 0.0527], ["Ga", 0.1662, 0.1669, 0.0523], ["Ga", 0.3327, 0.4998, 0.0524], ["Ga", 0.5001, 0.8329, 0.0527], ["Ga", 0.5, 0.3331, 0.0524], ["Ga", 0.6665, 0.6667, 0.052], ["Ga", 0.8329, 0.9989, 0.0522], ["Ga", 0.6662, 0.1667, 0.0523], ["Ga", 0.8336, 0.5002, 0.0524], ["Ga", 0.0013, 0.835, 0.0523], ["Ga", 0.0003, 0.3335, 0.0517], ["N", 0.0, 0.5, 0.0654], ["N", 0.1667, 0.8333, 0.0654], ["N", 0.0, 0.0, 0.0654], ["N", 0.1667, 0.3333, 0.0654], ["N", 0.3333, 0.6667, 0.0654], ["N", 0.3333, 0.1667, 0.0654], ["N", 0.5, 0.5, 0.0654], ["N", 0.6667, 0.8333, 0.0654], ["N", 0.5, 0.0, 0.0654], ["N", 0.6667, 0.3333, 0.0654], ["N", 0.8333, 0.6667, 0.0654], ["N", 0.8333, 0.1667, 0.0654], ["Ga", 0.0, 0.5, 0.105], ["Ga", 0.1667, 0.8333, 0.105], ["Ga", 0.0, 0.0, 0.105], ["Ga", 0.1667, 0.3333, 0.105], ["Ga", 0.3333, 0.6667, 0.105], ["Ga", 0.3333, 0.1667, 0.105], ["Ga", 0.5, 0.5, 0.105], ["Ga", 0.6667, 0.8333, 0.105], ["Ga", 0.5, 0.0, 0.105], ["Ga", 0.6667, 0.3333, 0.105], ["Ga", 0.8333, 0.6667, 0.105], ["Ga", 0.8333, 0.1667, 0.105], ["N", 0.1667, 0.6667, 0.1179], ["N", 0.3333, 1.0, 0.1179], ["N", 0.1667, 0.1667, 0.1179], ["N", 0.3333, 0.5, 0.1179], ["N", 0.5, 0.8333, 0.1179], ["N", 0.5, 0.3333, 0.1179], ["N", 0.6667, 0.6667, 0.1179], ["N", 0.8333, 1.0, 0.1179], ["N", 0.6667, 0.1667, 0.1179], ["N", 0.8333, 0.5, 0.1179], ["N", 0.0, 0.8333, 0.1179], ["N", 1.0, 0.3333, 0.1179], ["Ga", 0.1667, 0.6667, 0.1575], ["Ga", 0.3333, 1.0, 0.1575], ["Ga", 0.1667, 0.1667, 0.1575], ["Ga", 0.3333, 0.5, 0.1575], ["Ga", 0.5, 0.8333, 0.1575], ["Ga", 0.5, 0.3333, 0.1575], ["Ga", 0.6667, 0.6667, 0.1575], ["Ga", 0.8333, 1.0, 0.1575], ["Ga", 0.6667, 0.1667, 0.1575], ["Ga", 0.8333, 0.5, 0.1575], ["Ga", 0.0, 0.8333, 0.1575], ["Ga", 1.0, 0.3333, 0.1575], ["N", 0.0, 0.5, 0.1704], ["N", 0.1667, 0.8333, 0.1704], ["N", 0.0, 0.0, 0.1704], ["N", 0.1667, 0.3333, 0.1704], ["N", 0.3333, 0.6667, 0.1704], ["N", 0.3333, 0.1667, 0.1704], ["N", 0.5, 0.5, 0.1704], ["N", 0.6667, 0.8333, 0.1704], ["N", 0.5, 0.0, 0.1704], ["N", 0.6667, 0.3333, 0.1704], ["N", 0.8333, 0.6667, 0.1704], ["N", 0.8333, 0.1667, 0.1704], ["Ga", 0.0, 0.5, 0.2099], ["Ga", 0.1667, 0.8333, 0.2099], ["Ga", 0.0, 0.0, 0.2099], ["Ga", 0.1667, 0.3333, 0.2099], ["Ga", 0.3333, 0.6667, 0.2099], ["Ga", 0.3333, 0.1667, 0.2099], ["Ga", 0.5, 0.5, 0.2099], ["Ga", 0.6667, 0.8333, 0.2099], ["Ga", 0.5, 0.0, 0.2099], ["Ga", 0.6667, 0.3333, 0.2099], ["Ga", 0.8333, 0.6667, 0.2099], ["Ga", 0.8333, 0.1667, 0.2099], ["N", 0.1667, 0.6667, 0.2229], ["N", 0.3333, 1.0, 0.2229], ["N", 0.1667, 0.1667, 0.2229], ["N", 0.3333, 0.5, 0.2229], ["N", 0.5, 0.8333, 0.2229], ["N", 0.5, 0.3333, 0.2229], ["N", 0.6667, 0.6667, 0.2229], ["N", 0.8333, 1.0, 0.2229], ["N", 0.6667, 0.1667, 0.2229], ["N", 0.8333, 0.5, 0.2229], ["N", 0.0, 0.8333, 0.2229], ["N", 1.0, 0.3333, 0.2229], ["H", 0.3333, 1.0, 0.2435], ["H", 0.1667, 0.1667, 0.2435], ["H", 0.3333, 0.5, 0.2435], ["H", 0.5, 0.8333, 0.2435], ["H", 0.6667, 0.6667, 0.2435], ["H", 0.6667, 0.1667, 0.2435], ["H", 0.8333, 0.5, 0.2435], ["H", 0.0, 0.8333, 0.2435], ["H", 1.0, 0.3333, 0.2435], ["Nb", 0.5118, 0.6835, 0.6271], ["O", 0.3452, 0.766, 0.7858], ["O", 0.997, 0.2796, 0.7879], ["O", 0.5658, 0.4416, 0.7811], ["Nb", 0.5265, 0.1781, 0.6286], ["O", 0.6751, 0.2055, 0.6485], ["O", 0.0024, 0.9782, 0.8663], ["O", 0.8322, 0.547, 0.9202], ["O", 0.7683, 0.3367, 0.8919], ["O", 0.2317, 0.8422, 0.7439], ["O", 0.7521, 0.7428, 0.8904], ["Ga", 0.8566, 0.8217, 0.6306], ["O", 0.0848, 0.3995, 0.733], ["O", 0.2823, 0.7497, 0.8531], ["Nb", 0.9866, 0.6648, 0.941], ["O", 0.6285, 0.8143, 0.962], ["Ga", 0.6442, 0.5021, 0.623], ["O", 0.0186, 0.1207, 0.7083], ["Ga", 0.3354, 0.3335, 0.6566], ["O", 0.4853, 0.6244, 0.9128], ["O", 0.0211, 0.8214, 0.6451], ["O", 0.1968, 0.79, 0.6858], ["O", 0.4486, 0.8313, 0.7131], ["Ga", 0.01, 0.1655, 0.6235], ["O", 0.9989, 0.5688, 0.7683], ["Ga", 0.3689, 0.0407, 0.7462], ["O", 0.8203, 0.6101, 0.8099], ["O", 0.3185, 0.1325, 0.6021], ["O", 0.8219, 0.1593, 0.8578], ["O", 0.683, 0.3587, 0.963], ["Ga", 0.8645, 0.0229, 0.6824], ["O", 0.5028, 0.3411, 0.9201], ["Ga", 0.2282, 0.0335, 0.8068], ["O", 0.5019, 0.3421, 0.6447], ["Nb", 0.9654, 0.1011, 0.7939], ["Ga", 0.9529, 0.2471, 0.7151], ["O", 0.038, 0.3301, 0.6454], ["O", 0.0212, 0.5382, 0.6023], ["O", 0.5187, 0.0116, 0.7558], ["Ga", 0.656, 0.1999, 0.7529], ["O", 0.1761, 0.16, 0.6446], ["O", 0.8926, 0.4924, 0.6512], ["O", 0.0545, 0.4706, 0.8734], ["Ga", 0.157, 0.0098, 0.9447], ["O", 0.7581, 0.881, 0.706], ["O", 0.3504, 0.0418, 0.6481], ["Nb", 0.9065, 0.2986, 0.8841], ["O", 0.3244, 0.1506, 0.9637], ["O", 0.8485, 0.1879, 0.6839], ["O", 0.8805, 0.9873, 0.6477], ["Ga", 0.1432, 0.8593, 0.7129], ["O", 0.52, 0.2349, 0.7387], ["Ga", 0.0477, 0.1885, 0.94], ["O", 0.3288, 0.6629, 0.9625], ["O", 0.6482, 0.8368, 0.7565], ["Nb", 0.9509, 0.8285, 0.8849], ["O", 0.8827, 0.7042, 0.965], ["Nb", 0.3376, 0.7409, 0.6827], ["Nb", 0.8321, 0.8465, 0.7373], ["Ga", 0.6981, 0.9975, 0.8409], ["O", 0.8089, 0.995, 0.8134], ["O", 0.5991, 0.8414, 0.862], ["O", 0.2622, 0.0521, 0.716], ["O", 0.1829, 0.3303, 0.9613], ["Nb", 0.6431, 0.0128, 0.9413], ["O", 0.1165, 0.1072, 0.8107], ["Ga", 0.8656, 0.3057, 0.6533], ["O", 0.163, 0.3283, 0.603], ["O", 0.2851, 0.3105, 0.7436], ["O", 0.9421, 0.9997, 0.7613], ["O", 0.3538, 0.4994, 0.6443], ["Ga", 0.32, 0.8007, 0.9412], ["O", 0.1831, 0.6362, 0.6451], ["Ga", 0.3477, 0.3079, 0.9437], ["O", 0.1835, 0.8495, 0.9605], ["Nb", 0.472, 0.8008, 0.7522], ["O", 0.3825, 0.6112, 0.7453], ["O", 0.6282, 0.1577, 0.926], ["O", 0.5195, 0.5287, 0.6022], ["O", 0.6421, 0.8192, 0.6037], ["O", 0.4688, 0.4828, 0.9628], ["O", 0.2723, 0.5667, 0.6944], ["Ga", 0.1391, 0.6608, 0.8789], ["O", 0.3274, 0.1214, 0.7758], ["Ga", 0.2733, 0.4575, 0.724], ["O", 0.3382, 0.0264, 0.8336], ["O", 0.1638, 0.8392, 0.6048], ["Ga", 0.2086, 0.1824, 0.714], ["O", 0.1725, 0.8439, 0.8017], ["O", 0.8004, 0.1216, 0.9638], ["O", 0.7777, 0.6717, 0.7529], ["Ga", 0.1928, 0.4791, 0.6263], ["O", 0.6735, 0.669, 0.6435], ["O", 0.0076, 0.9918, 0.6052], ["Nb", 0.615, 0.7957, 0.8969], ["O", 0.2988, 0.3383, 0.6929], ["O", 0.4803, 0.8576, 0.919], ["Ga", 0.43, 0.3057, 0.7614], ["Ga", 0.1624, 0.7286, 0.7741], ["O", 0.7412, 0.9668, 0.9142], ["O", 0.4761, 0.7854, 0.6542], ["Ga", 0.955, 0.3828, 0.7641], ["Nb", 0.0308, 0.6463, 0.6322], ["O", 0.1666, 0.7019, 0.9164], ["O", 0.6484, 0.3495, 0.6045], ["O", 0.0184, 0.7216, 0.8691], ["O", 0.3437, 0.6403, 0.6039], ["O", 0.4762, 0.9613, 0.9641], ["Nb", 0.1919, 0.0041, 0.628], ["O", 0.0111, 0.0269, 0.9619], ["O", 0.0085, 0.541, 0.9629], ["O", 0.8605, 0.1657, 0.6059], ["O", 0.0405, 0.8627, 0.9202], ["O", 0.7644, 0.349, 0.7761], ["Nb", 0.7634, 0.5307, 0.7794], ["Nb", 0.6699, 0.3523, 0.9258], ["O", 0.9734, 0.8375, 0.7184], ["O", 0.8246, 0.2238, 0.7412], ["O", 0.9641, 0.244, 0.9149], ["O", 0.1927, 0.1708, 0.9228], ["Nb", 0.3509, 0.8697, 0.8242], ["Ga", 0.479, 0.6453, 0.9493], ["O", 0.5188, 0.0541, 0.6029], ["O", 0.8328, 0.6602, 0.6069], ["O", 0.5426, 0.9674, 0.8219]]}, "structure_after_r2scan": {"lattice_angstrom": [[9.567, 5.524, 0.0], [-9.567, 5.524, 0.0], [0.0, 0.0, 49.485]], "sites_fractional": [["Ga", 0.0003, 0.5016, 0.565], ["Ga", 0.1676, 0.8327, 0.5667], ["Ga", 0.0012, 0.9996, 0.5667], ["Ga", 0.167, 0.3338, 0.566], ["Ga", 0.3333, 0.6641, 0.5667], ["Ga", 0.3307, 0.1639, 0.5657], ["Ga", 0.4986, 0.5006, 0.5654], ["Ga", 0.6655, 0.833, 0.5672], ["Ga", 0.5006, 0.0031, 0.5667], ["Ga", 0.664, 0.3338, 0.5673], ["Ga", 0.8321, 0.666, 0.5684], ["Ga", 0.8354, 0.1697, 0.5714], ["N", 0.1699, 0.6685, 0.5536], ["N", 0.3328, 0.9983, 0.5533], ["N", 0.1658, 0.1661, 0.5534], ["N", 0.3325, 0.4994, 0.5529], ["N", 0.4993, 0.8346, 0.5547], ["N", 0.4972, 0.3318, 0.5537], ["N", 0.669, 0.6688, 0.5538], ["N", 0.8332, 0.0022, 0.5558], ["N", 0.6714, 0.17, 0.5552], ["N", 0.8307, 0.5002, 0.5544], ["N", 0.9985, 0.831, 0.5545], ["N", 0.9977, 0.3327, 0.5543], ["Ga", 0.1678, 0.6675, 0.5143], ["Ga", 0.3333, 0.9995, 0.5143], ["Ga", 0.1667, 0.1667, 0.5143], ["Ga", 0.333, 0.4998, 0.5141], ["Ga", 0.4998, 0.8336, 0.5149], ["Ga", 0.4996, 0.333, 0.5144], ["Ga", 0.6678, 0.6675, 0.5146], ["Ga", 0.8332, 0.0011, 0.5155], ["Ga", 0.6685, 0.1676, 0.5153], ["Ga", 0.8324, 0.5003, 0.5147], ["Ga", 0.9994, 0.8327, 0.5149], ["Ga", 0.9988, 0.3322, 0.5149], ["N", 0.0, 0.5, 0.5016], ["N", 0.1667, 0.8333, 0.5016], ["N", 0.0, 0.0, 0.5016], ["N", 0.1667, 0.3333, 0.5016], ["N", 0.3333, 0.6667, 0.5016], ["N", 0.3333, 0.1667, 0.5016], ["N", 0.5, 0.5, 0.5016], ["N", 0.6667, 0.8333, 0.5016], ["N", 0.5, 0.0, 0.5016], ["N", 0.6667, 0.3333, 0.5016], ["N", 0.8333, 0.6667, 0.5016], ["N", 0.8333, 0.1667, 0.5016], ["Ga", 0.0, 0.5, 0.462], ["Ga", 0.1667, 0.8333, 0.462], ["Ga", 0.0, 0.0, 0.462], ["Ga", 0.1667, 0.3333, 0.462], ["Ga", 0.3333, 0.6667, 0.462], ["Ga", 0.3333, 0.1667, 0.462], ["Ga", 0.5, 0.5, 0.462], ["Ga", 0.6667, 0.8333, 0.462], ["Ga", 0.5, 0.0, 0.462], ["Ga", 0.6667, 0.3333, 0.462], ["Ga", 0.8333, 0.6667, 0.462], ["Ga", 0.8333, 0.1667, 0.462], ["N", 0.1667, 0.6667, 0.4491], ["N", 0.3333, 1.0, 0.4491], ["N", 0.1667, 0.1667, 0.4491], ["N", 0.3333, 0.5, 0.4491], ["N", 0.5, 0.8333, 0.4491], ["N", 0.5, 0.3333, 0.4491], ["N", 0.6667, 0.6667, 0.4491], ["N", 0.8333, 1.0, 0.4491], ["N", 0.6667, 0.1667, 0.4491], ["N", 0.8333, 0.5, 0.4491], ["N", 0.0, 0.8333, 0.4491], ["N", 1.0, 0.3333, 0.4491], ["Ga", 0.1667, 0.6667, 0.4095], ["Ga", 0.3333, 1.0, 0.4095], ["Ga", 0.1667, 0.1667, 0.4095], ["Ga", 0.3333, 0.5, 0.4095], ["Ga", 0.5, 0.8333, 0.4095], ["Ga", 0.5, 0.3333, 0.4095], ["Ga", 0.6667, 0.6667, 0.4095], ["Ga", 0.8333, 1.0, 0.4095], ["Ga", 0.6667, 0.1667, 0.4095], ["Ga", 0.8333, 0.5, 0.4095], ["Ga", 0.0, 0.8333, 0.4095], ["Ga", 1.0, 0.3333, 0.4095], ["N", 0.0, 0.5, 0.3966], ["N", 0.1667, 0.8333, 0.3966], ["N", 0.0, 0.0, 0.3966], ["N", 0.1667, 0.3333, 0.3966], ["N", 0.3333, 0.6667, 0.3966], ["N", 0.3333, 0.1667, 0.3966], ["N", 0.5, 0.5, 0.3966], ["N", 0.6667, 0.8333, 0.3966], ["N", 0.5, 0.0, 0.3966], ["N", 0.6667, 0.3333, 0.3966], ["N", 0.8333, 0.6667, 0.3966], ["N", 0.8333, 0.1667, 0.3966], ["Ga", 0.0, 0.5, 0.3571], ["Ga", 0.1667, 0.8333, 0.3571], ["Ga", 0.0, 0.0, 0.3571], ["Ga", 0.1667, 0.3333, 0.3571], ["Ga", 0.3333, 0.6667, 0.3571], ["Ga", 0.3333, 0.1667, 0.3571], ["Ga", 0.5, 0.5, 0.3571], ["Ga", 0.6667, 0.8333, 0.3571], ["Ga", 0.5, 0.0, 0.3571], ["Ga", 0.6667, 0.3333, 0.3571], ["Ga", 0.8333, 0.6667, 0.3571], ["Ga", 0.8333, 0.1667, 0.3571], ["N", 0.1667, 0.6667, 0.3441], ["N", 0.3333, 1.0, 0.3441], ["N", 0.1667, 0.1667, 0.3441], ["N", 0.3333, 0.5, 0.3441], ["N", 0.5, 0.8333, 0.3441], ["N", 0.5, 0.3333, 0.3441], ["N", 0.6667, 0.6667, 0.3441], ["N", 0.8333, 1.0, 0.3441], ["N", 0.6667, 0.1667, 0.3441], ["N", 0.8333, 0.5, 0.3441], ["N", 0.0, 0.8333, 0.3441], ["N", 1.0, 0.3333, 0.3441], ["H", 0.3333, 1.0, 0.3235], ["H", 0.1667, 0.1667, 0.3235], ["H", 0.3333, 0.5, 0.3235], ["H", 0.5, 0.8333, 0.3235], ["H", 0.6667, 0.6667, 0.3235], ["H", 0.6667, 0.1667, 0.3235], ["H", 0.8333, 0.5, 0.3235], ["H", 0.0, 0.8333, 0.3235], ["H", 1.0, 0.3333, 0.3235], ["Ga", 0.0007, 0.5022, 0.9996], ["Ga", 0.169, 0.8352, 0.9996], ["Ga", 0.0003, 0.0034, 0.9994], ["Ga", 0.1697, 0.3338, 0.9985], ["Ga", 0.3328, 0.6664, 0.0005], ["Ga", 0.3325, 0.1631, 0.0011], ["Ga", 0.4976, 0.4954, 0.0005], ["Ga", 0.6639, 0.8306, 0.9989], ["Ga", 0.4963, 0.9951, 0.0007], ["Ga", 0.6691, 0.3348, 0.0], ["Ga", 0.8379, 0.6703, 0.0009], ["Ga", 0.8291, 0.1617, 0.0004], ["N", 0.1673, 0.6683, 0.0128], ["N", 0.3331, 0.9981, 0.0136], ["N", 0.1673, 0.1681, 0.0133], ["N", 0.3325, 0.4996, 0.0131], ["N", 0.4997, 0.831, 0.0138], ["N", 0.5007, 0.3314, 0.0128], ["N", 0.6665, 0.6643, 0.0121], ["N", 0.8314, 0.9956, 0.0128], ["N", 0.6638, 0.1655, 0.0127], ["N", 0.8347, 0.5011, 0.0132], ["N", 0.0052, 0.8394, 0.013], ["N", 0.9993, 0.3324, 0.0111], ["Ga", 0.167, 0.6674, 0.0523], ["Ga", 0.3332, 0.9994, 0.0527], ["Ga", 0.1664, 0.1669, 0.0523], ["Ga", 0.3328, 0.4998, 0.0523], ["Ga", 0.5002, 0.8329, 0.0526], ["Ga", 0.5002, 0.3331, 0.0524], ["Ga", 0.6666, 0.6667, 0.052], ["Ga", 0.8331, 0.9987, 0.0522], ["Ga", 0.666, 0.1664, 0.0523], ["Ga", 0.8337, 0.5002, 0.0524], ["Ga", 0.0015, 0.8351, 0.0523], ["Ga", 0.0004, 0.3334, 0.0516], ["N", 0.0, 0.5, 0.0654], ["N", 0.1667, 0.8333, 0.0654], ["N", 0.0, 0.0, 0.0654], ["N", 0.1667, 0.3333, 0.0654], ["N", 0.3333, 0.6667, 0.0654], ["N", 0.3333, 0.1667, 0.0654], ["N", 0.5, 0.5, 0.0654], ["N", 0.6667, 0.8333, 0.0654], ["N", 0.5, 0.0, 0.0654], ["N", 0.6667, 0.3333, 0.0654], ["N", 0.8333, 0.6667, 0.0654], ["N", 0.8333, 0.1667, 0.0654], ["Ga", 0.0, 0.5, 0.105], ["Ga", 0.1667, 0.8333, 0.105], ["Ga", 0.0, 0.0, 0.105], ["Ga", 0.1667, 0.3333, 0.105], ["Ga", 0.3333, 0.6667, 0.105], ["Ga", 0.3333, 0.1667, 0.105], ["Ga", 0.5, 0.5, 0.105], ["Ga", 0.6667, 0.8333, 0.105], ["Ga", 0.5, 0.0, 0.105], ["Ga", 0.6667, 0.3333, 0.105], ["Ga", 0.8333, 0.6667, 0.105], ["Ga", 0.8333, 0.1667, 0.105], ["N", 0.1667, 0.6667, 0.1179], ["N", 0.3333, 1.0, 0.1179], ["N", 0.1667, 0.1667, 0.1179], ["N", 0.3333, 0.5, 0.1179], ["N", 0.5, 0.8333, 0.1179], ["N", 0.5, 0.3333, 0.1179], ["N", 0.6667, 0.6667, 0.1179], ["N", 0.8333, 1.0, 0.1179], ["N", 0.6667, 0.1667, 0.1179], ["N", 0.8333, 0.5, 0.1179], ["N", 0.0, 0.8333, 0.1179], ["N", 1.0, 0.3333, 0.1179], ["Ga", 0.1667, 0.6667, 0.1575], ["Ga", 0.3333, 1.0, 0.1575], ["Ga", 0.1667, 0.1667, 0.1575], ["Ga", 0.3333, 0.5, 0.1575], ["Ga", 0.5, 0.8333, 0.1575], ["Ga", 0.5, 0.3333, 0.1575], ["Ga", 0.6667, 0.6667, 0.1575], ["Ga", 0.8333, 1.0, 0.1575], ["Ga", 0.6667, 0.1667, 0.1575], ["Ga", 0.8333, 0.5, 0.1575], ["Ga", 0.0, 0.8333, 0.1575], ["Ga", 1.0, 0.3333, 0.1575], ["N", 0.0, 0.5, 0.1704], ["N", 0.1667, 0.8333, 0.1704], ["N", 0.0, 0.0, 0.1704], ["N", 0.1667, 0.3333, 0.1704], ["N", 0.3333, 0.6667, 0.1704], ["N", 0.3333, 0.1667, 0.1704], ["N", 0.5, 0.5, 0.1704], ["N", 0.6667, 0.8333, 0.1704], ["N", 0.5, 0.0, 0.1704], ["N", 0.6667, 0.3333, 0.1704], ["N", 0.8333, 0.6667, 0.1704], ["N", 0.8333, 0.1667, 0.1704], ["Ga", 0.0, 0.5, 0.2099], ["Ga", 0.1667, 0.8333, 0.2099], ["Ga", 0.0, 0.0, 0.2099], ["Ga", 0.1667, 0.3333, 0.2099], ["Ga", 0.3333, 0.6667, 0.2099], ["Ga", 0.3333, 0.1667, 0.2099], ["Ga", 0.5, 0.5, 0.2099], ["Ga", 0.6667, 0.8333, 0.2099], ["Ga", 0.5, 0.0, 0.2099], ["Ga", 0.6667, 0.3333, 0.2099], ["Ga", 0.8333, 0.6667, 0.2099], ["Ga", 0.8333, 0.1667, 0.2099], ["N", 0.1667, 0.6667, 0.2229], ["N", 0.3333, 1.0, 0.2229], ["N", 0.1667, 0.1667, 0.2229], ["N", 0.3333, 0.5, 0.2229], ["N", 0.5, 0.8333, 0.2229], ["N", 0.5, 0.3333, 0.2229], ["N", 0.6667, 0.6667, 0.2229], ["N", 0.8333, 1.0, 0.2229], ["N", 0.6667, 0.1667, 0.2229], ["N", 0.8333, 0.5, 0.2229], ["N", 0.0, 0.8333, 0.2229], ["N", 1.0, 0.3333, 0.2229], ["H", 0.3333, 1.0, 0.2435], ["H", 0.1667, 0.1667, 0.2435], ["H", 0.3333, 0.5, 0.2435], ["H", 0.5, 0.8333, 0.2435], ["H", 0.6667, 0.6667, 0.2435], ["H", 0.6667, 0.1667, 0.2435], ["H", 0.8333, 0.5, 0.2435], ["H", 0.0, 0.8333, 0.2435], ["H", 1.0, 0.3333, 0.2435], ["Nb", 0.501, 0.6745, 0.627], ["O", 0.3309, 0.7604, 0.7862], ["O", 0.9623, 0.2537, 0.783], ["O", 0.525, 0.4176, 0.7835], ["Nb", 0.5073, 0.1628, 0.6285], ["O", 0.6576, 0.1956, 0.6481], ["O", 0.0203, 0.9729, 0.8652], ["O", 0.8345, 0.544, 0.9203], ["O", 0.777, 0.3334, 0.8927], ["O", 0.2117, 0.8264, 0.744], ["O", 0.7573, 0.7482, 0.889], ["Ga", 0.8354, 0.7932, 0.6328], ["O", 0.0593, 0.382, 0.7292], ["O", 0.2776, 0.7447, 0.8531], ["Nb", 0.9884, 0.6629, 0.941], ["O", 0.6301, 0.8115, 0.9621], ["Ga", 0.6246, 0.4834, 0.6235], ["O", 0.9933, 0.1034, 0.7071], ["Ga", 0.3235, 0.3225, 0.6576], ["O", 0.4893, 0.6204, 0.9126], ["O", 0.0086, 0.8061, 0.6446], ["O", 0.1734, 0.7707, 0.6856], ["O", 0.4254, 0.8186, 0.7121], ["Ga", 0.0171, 0.1634, 0.6238], ["O", 0.9874, 0.5532, 0.767], ["Ga", 0.3432, 0.0256, 0.7461], ["O", 0.7934, 0.5944, 0.8072], ["O", 0.3167, 0.1289, 0.6027], ["O", 0.8202, 0.1526, 0.8574], ["O", 0.6876, 0.3541, 0.963], ["Ga", 0.8451, 0.9994, 0.6809], ["O", 0.5078, 0.3402, 0.9203], ["Ga", 0.1972, 0.0137, 0.8073], ["O", 0.4865, 0.3279, 0.6451], ["Nb", 0.9371, 0.08, 0.7908], ["Ga", 0.9264, 0.2332, 0.7103], ["O", 0.0374, 0.3208, 0.6467], ["O", 0.0173, 0.5337, 0.6014], ["O", 0.4981, 0.0014, 0.7541], ["Ga", 0.6308, 0.19, 0.7498], ["O", 0.1667, 0.151, 0.6453], ["O", 0.8822, 0.4712, 0.6482], ["O", 0.061, 0.4621, 0.8738], ["Ga", 0.1615, 0.0073, 0.9444], ["O", 0.7338, 0.8533, 0.7034], ["O", 0.3341, 0.028, 0.6481], ["Nb", 0.9103, 0.2907, 0.8838], ["O", 0.3281, 0.1496, 0.964], ["O", 0.8274, 0.16, 0.679], ["O", 0.8686, 0.9633, 0.6465], ["Ga", 0.12, 0.8385, 0.7131], ["O", 0.4884, 0.2226, 0.7388], ["Ga", 0.0556, 0.1872, 0.9395], ["O", 0.3309, 0.6593, 0.9626], ["O", 0.6214, 0.8197, 0.7542], ["Nb", 0.9554, 0.8238, 0.8845], ["O", 0.8853, 0.7023, 0.9651], ["Nb", 0.319, 0.7277, 0.6815], ["Nb", 0.8, 0.8165, 0.7353], ["Ga", 0.686, 0.9949, 0.8405], ["O", 0.7855, 0.9816, 0.812], ["O", 0.5921, 0.8376, 0.8616], ["O", 0.2324, 0.0327, 0.7161], ["O", 0.1864, 0.3281, 0.9614], ["Nb", 0.6429, 0.0087, 0.9407], ["O", 0.0882, 0.0919, 0.8086], ["Ga", 0.8496, 0.2722, 0.6456], ["O", 0.1579, 0.3263, 0.6027], ["O", 0.2521, 0.2919, 0.7441], ["O", 0.909, 0.9671, 0.7599], ["O", 0.3478, 0.4898, 0.6446], ["Ga", 0.3209, 0.7967, 0.9412], ["O", 0.1758, 0.6258, 0.6448], ["Ga", 0.3545, 0.307, 0.9436], ["O", 0.1846, 0.8473, 0.9607], ["Nb", 0.4466, 0.7883, 0.7512], ["O", 0.3508, 0.5974, 0.7449], ["O", 0.6259, 0.1525, 0.9254], ["O", 0.509, 0.5187, 0.602], ["O", 0.6393, 0.8105, 0.6045], ["O", 0.4723, 0.4818, 0.9629], ["O", 0.2599, 0.5555, 0.6932], ["Ga", 0.1388, 0.652, 0.8792], ["O", 0.2973, 0.0998, 0.776], ["Ga", 0.2497, 0.4422, 0.723], ["O", 0.3132, 0.0137, 0.8337], ["O", 0.1568, 0.8358, 0.6041], ["Ga", 0.1812, 0.1653, 0.7141], ["O", 0.151, 0.827, 0.8022], ["O", 0.7923, 0.1167, 0.9645], ["O", 0.7322, 0.6368, 0.7499], ["Ga", 0.1864, 0.4714, 0.6274], ["O", 0.6566, 0.6462, 0.6446], ["O", 0.0198, 0.0069, 0.6042], ["Nb", 0.6147, 0.7919, 0.896], ["O", 0.281, 0.3239, 0.6936], ["O", 0.4796, 0.8513, 0.9191], ["Ga", 0.3937, 0.2842, 0.7624], ["Ga", 0.1439, 0.7128, 0.7747], ["O", 0.7394, 0.9624, 0.9137], ["O", 0.4653, 0.7741, 0.6541], ["Ga", 0.9322, 0.3697, 0.76], ["Nb", 0.0177, 0.6313, 0.6321], ["O", 0.1681, 0.6978, 0.9166], ["O", 0.6358, 0.3387, 0.6045], ["O", 0.0124, 0.7059, 0.8699], ["O", 0.3397, 0.6357, 0.6038], ["O", 0.4755, 0.9569, 0.9639], ["Nb", 0.1777, 0.9923, 0.6271], ["O", 0.0163, 0.0262, 0.9618], ["O", 0.012, 0.5411, 0.963], ["O", 0.8577, 0.1758, 0.6092], ["O", 0.0427, 0.8602, 0.9201], ["O", 0.739, 0.3371, 0.7733], ["Nb", 0.7195, 0.5051, 0.7782], ["Nb", 0.6733, 0.3482, 0.9258], ["O", 0.9472, 0.8097, 0.7186], ["O", 0.798, 0.224, 0.7354], ["O", 0.9644, 0.2345, 0.9149], ["O", 0.2, 0.1694, 0.9227], ["Nb", 0.3374, 0.8643, 0.824], ["Ga", 0.4818, 0.6435, 0.9489], ["O", 0.5095, 0.0416, 0.603], ["O", 0.8246, 0.6532, 0.6069], ["O", 0.5292, 0.9712, 0.8231]]}, "definitions": "The barrier for holes is the channel's valence edge less the insulator's, and that for electrons is the insulator's conduction edge less the channel's. By our own rule, the glass's valence edge passes over one filled level for every 20 anions, which in oxides usually puts it 0.2 to 0.7 eV under the highest, and with nitrogen can put it further. Its conduction edge passes over up to as many empty levels that are spread over fewer than ten atoms.", "run_times": ["r²SCAN and HSE06 on the channel's crystal (4 atoms): 11 s on 16 vCPUs (Intel Xeon).", "melt, quench and vibrations of the glass with PET-MAD, 6 runs (110 atoms): 2,118 to 2,703 s each on 4 vCPUs (AMD EPYC).", "r²SCAN relaxation of the glass in the DFT code, 6 runs (110 atoms): 186 to 774 s each on 16 vCPUs (AMD EPYC, Intel Xeon).", "levels of the glass in the DFT code, once with HSE06 and twice with dielectric-dependent PBE0, 6 runs (110 atoms): 382 to 676 s each on 16 vCPUs (AMD EPYC, Intel Xeon).", "melt and quench of the insulator on the channel with PET-MAD, 10 runs (293 atoms): 808 to 1,729 s each on 16 vCPUs (AMD EPYC, Intel Xeon).", "r²SCAN relaxation of the stack in the DFT code, 10 runs (383 atoms): 372 to 898 s each on 16 vCPUs (AMD EPYC, Intel Xeon)."]}